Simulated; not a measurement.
{"formula": "MnCo6Al5", "space_group": "Cmmm", "property": "phonon spectrum", "method": {"name": "harmonic phonons by finite displacements in r²SCAN", "program": "The DFT code for the forces and phonopy 4.13 for the interpolation, with our own scripts for the force constants and sums", "known_error": "In our tests on crystals that r²SCAN makes magnetic metals, the highest optical frequency at Γ, without any longitudinal shift, was typically 4% from the measured one and at worst 19% (12 crystals), but it gave a stable ferromagnet (hcp Co) a large imaginary mode in two programs."}, "notes": ["The force constants are from frozen waves at 14 distinct wavevectors, on a superlattice that is at least 11 Å across.", "The electrons are smeared by 0.15 eV, which weakens any anomaly that comes from the Fermi surface.", "The sums over the modes are given whether or not the crystal survives to each temperature, and leave out anharmonicity, thermal expansion, the electrons' part and the spins' part.", "The k-points can move a metal's low modes far: in our tests a denser mesh raised one by half in one metal, and made a large imaginary one real in another.", "An instability that the Fermi surface causes between the calculated wavevectors could be missed, as could a weak one to a uniform strain.", "The Debye temperature is that of a Debye spectrum with the same mean frequency, and can lie far from the usual one, which rests on the sound waves.", "The dispersion's lines are in the reciprocal axes of the conventional cell, and run from Γ up to the wave that doubles the primitive cell. A point with * is interpolated, which is least sure for the lowest branches, and can make a real mode imaginary.", "Wavevectors q are in the reciprocal axes of the conventional cell. After ≡ comes the shortest equivalent one.", "The remaining notes are on the crystal's structure and ground state.", "r²SCAN puts the magnetic metals Cr, Fe and Co too low in energy beside many of their compounds, so one that has been made can seem unstable, most of all where that element is among its competing phases.", "r²SCAN can give a metal moments that are too large, or that the real one lacks, and can choose the wrong order."], "values": {"has_imaginary_modes": false, "highest_frequency_cm-1": 410, "optical_frequencies_at_gamma_cm-1": [145, 156, 206, 209, 216, 217, 220, 221, 221, 227, 228, 231, 234, 239, 254, 261, 266, 270, 298, 316, 323, 330, 345, 347, 347, 358, 360, 367, 370, 379, 382, 392, 410], "frequencies_at_zone_boundary_cm-1": {"q = (1, 0, 0) ≡ (0, 1, 0)": [84, 86, 120, 130, 170, 170, 178, 179, 204, 206, 210, 216, 216, 218, 235, 247, 248, 256, 258, 266, 283, 309, 315, 325, 338, 342, 343, 349, 353, 357, 358, 364, 391, 392, 395, 407], "q = (0, 0, 1/2)": [133, 133, 140, 141, 182, 184, 184, 191, 195, 195, 211, 214, 217, 217, 218, 221, 231, 232, 280, 283, 284, 331, 332, 337, 341, 344, 350, 351, 357, 362, 364, 367, 369, 373, 376, 380], "q = (1, 0, 1/2) ≡ (0, 1, 1/2)": [144, 145, 146, 147, 154, 154, 155, 159, 205, 206, 208, 208, 218, 226, 228, 237, 242, 248, 273, 276, 281, 332, 333, 337, 338, 338, 339, 351, 356, 362, 364, 365, 366, 367, 386, 389], "q = (1/2, 1/2, 0)": [147, 155, 176, 181, 183, 190, 196, 202, 204, 213, 215, 218, 228, 230, 231, 232, 241, 247, 251, 258, 263, 301, 301, 310, 316, 331, 339, 348, 366, 368, 375, 381, 384, 395, 397, 400], "q = (1/2, 1/2, 1/2)": [166, 166, 169, 177, 187, 194, 196, 202, 202, 204, 208, 217, 224, 226, 230, 231, 234, 244, 252, 269, 288, 300, 327, 330, 336, 338, 354, 356, 357, 359, 359, 368, 370, 372, 373, 386]}, "dispersion_cm-1": {"(ζ, 0, 0)": {"ζ = 0": [0, 0, 0, 145, 156, 206, 209, 217, 217, 220, 221, 221, 227, 228, 231, 234, 239, 254, 261, 266, 270, 298, 316, 323, 330, 345, 347, 347, 358, 360, 367, 370, 379, 382, 392, 410], "ζ = 1/2": [126, 173, 184, 186, 189, 194, 199, 199, 203, 203, 205, 221, 227, 229, 232, 235, 235, 241, 257, 259, 260, 301, 308, 310, 315, 325, 339, 353, 362, 368, 375, 378, 390, 391, 397, 400], "ζ = 1": [84, 86, 120, 130, 170, 170, 178, 179, 204, 206, 210, 216, 216, 218, 235, 247, 248, 256, 258, 266, 283, 309, 315, 325, 338, 342, 343, 349, 353, 357, 358, 364, 391, 392, 395, 407]}, "(0, ζ, 0)": {"ζ = 0": [0, 0, 0, 145, 156, 206, 209, 217, 217, 220, 221, 221, 227, 228, 231, 234, 239, 254, 261, 266, 270, 298, 316, 323, 330, 345, 347, 347, 358, 360, 367, 370, 379, 382, 392, 410], "ζ = 1/2": [39, 65, 98, 124, 166, 174, 188, 204, 208, 215, 221, 224, 226, 230, 234, 241, 244, 246, 259, 266, 280, 303, 316, 327, 328, 343, 346, 352, 353, 358, 359, 370, 384, 389, 393, 408], "ζ = 1": [84, 86, 120, 130, 170, 170, 178, 179, 204, 206, 210, 216, 216, 218, 235, 247, 248, 256, 258, 266, 283, 309, 315, 325, 338, 342, 343, 349, 353, 357, 358, 364, 391, 392, 395, 407]}, "(0, 0, ζ)": {"ζ = 0": [0, 0, 0, 145, 156, 206, 209, 217, 217, 220, 221, 221, 227, 228, 231, 234, 239, 254, 261, 266, 270, 298, 316, 323, 330, 345, 347, 347, 358, 360, 367, 370, 379, 382, 392, 410], "ζ = 1/4*": [71, 71, 101, 157, 167, 190, 192, 207, 211, 218, 218, 218, 222, 224, 225, 228, 231, 237, 270, 276, 278, 314, 323, 327, 340, 343, 345, 353, 356, 358, 365, 368, 375, 381, 381, 400], "ζ = 1/2": [133, 133, 140, 141, 182, 184, 184, 191, 195, 195, 211, 214, 217, 217, 218, 221, 231, 232, 280, 283, 284, 331, 332, 337, 341, 344, 350, 351, 357, 362, 364, 367, 369, 373, 376, 380]}}, "density_of_states": {"bin_width_cm-1": 25, "percent_of_modes": [0, 0, 0, 1, 2, 3, 5, 10, 16, 12, 6, 2, 6, 11, 14, 10, 1]}, "mean_frequency_cm-1": 268, "mean_frequency_by_element_cm-1": {"Mn": 243, "Co": 223, "Al": 328}, "debye_temperature_of_the_mean_frequency_K": 515, "widest_gap_cm-1": 6, "branch_groups": [{"branches": 21, "range_cm-1": [0, 288], "kinetic_energy_percent": {"Co": 75, "Mn": 13, "Al": 12}}, {"branches": 15, "range_cm-1": [294, 410], "kinetic_energy_percent": {"Al": 83, "Co": 15}}], "zero_point_energy_meV_per_atom": 49.9, "vibrational_free_energy_meV_per_atom": {"50 K": 50, "100 K": 49, "200 K": 40, "298 K": 22, "600 K": -74, "1000 K": -258}, "vibrational_entropy_J_per_K_mol_atoms": {"50 K": 0.5, "100 K": 4.0, "200 K": 13.6, "298 K": 21.6, "600 K": 37.7, "1000 K": 50.2}, "isochoric_heat_capacity_J_per_K_mol_atoms": {"50 K": 1.9, "100 K": 9.1, "200 K": 18.3, "298 K": 21.5, "600 K": 24.0, "1000 K": 24.6}, "isochoric_specific_heat_at_298_K_J_per_g_K": 0.476, "mean_on_site_force_constant_N_per_m": {"Mn": 203, "Co": 186, "Al": 178}, "rms_displacement_along_one_axis_at_298_K_Å": {"Mn": 0.058, "Co": 0.06, "Al": 0.063}, "rms_displacement_along_one_axis_at_0_K_Å": {"Mn": 0.037, "Co": 0.037, "Al": 0.045}, "rms_displacement_by_axis_at_298_K_Å": {"Mn": {"a": 0.059, "b": 0.059, "c": 0.057}, "Co": {"a": 0.061, "b": 0.061, "c": 0.058}, "Al": {"a": 0.064, "b": 0.064, "c": 0.062}}}, "structure": {"cell": {"a": 4.037, "b": 12.124, "c": 5.604}, "sites": [["Mn", "2a", 0, 0, 0], ["Co", "4l", 0, 0.5, 0.2526], ["Co", "8n", 0, 0.1671, 0.2502], ["Al", "2d", 0, 0, 0.5], ["Al", "4i", 0, 0.3349, 0], ["Al", "4j", 0, 0.3329, 0.5]], "relaxed_in": "r²SCAN", "starting_structure": "a calculated one from the Alexandria database"}, "ground_state": {"method": "r²SCAN", "program": "dft", "energy_above_hull_meV_per_atom": 16, "magnetic_order": "antiferromagnetic"}, "notes_on_the_results": {"notes": ["The zone's boundary is listed only where a wave doubles the cell. The softest mode there has 65% of its kinetic energy on Co, 19% on Mn and 17% on Al, and moves the atoms mostly along a.", "The forces are those of its calculated antiferromagnetic order at 0 K."]}, "run_times": {"this_property": ["r²SCAN single point, 119 runs (spin-polarised): from 82 s (24 atoms, 288 k-points) to 46 min (96 atoms, 72 k-points) on 16 vCPUs, summing to 38 h.", "phonopy, phonon spectrum and thermal properties from given force constants (12 atoms): 2 s on 4 vCPUs (AMD EPYC).", "phonopy, phonon density of states from given force constants (12 atoms): 2 s on 4 vCPUs (AMD EPYC).", "phonopy, phonon dispersion from given force constants (12 atoms): 2 s on 4 vCPUs (AMD EPYC).", "Together these used 613 vCPU-hours."]}}